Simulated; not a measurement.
{"formula": "CsRb2Au3", "space_group": "P4/mmm", "property": "Mössbauer parameters", "of": {"nucleus": "197Au"}, "method": {"name": "r²SCAN", "program": "dft", "known_error": "Those of linear gold(I) were 11 to 38% too small, and those of square-planar gold(III) up to 1.9 mm/s off, most of all where the measured one is near zero."}, "notes": ["Spin–orbit coupling is left out, which can move the gradients at and beside Au. In our tests it moved some heavy elements' by next to nothing, and Bi's in Bi₂Se₃ by over half.", "The line was fitted to shifts from −1.47 to +2.45 mm/s, so one outside that range may be further off.", "The remaining notes are on the crystal's structure and ground state.", "In an intermetallic compound, boride, carbide or silicide of a transition metal, the gap in r²SCAN can be too wide as well as too narrow."], "values": {"sites": {"Au1": {"isomer_shift_mm_per_s": null, "quadrupole_splitting_mm_per_s": -0.17, "Vzz_1e21_V_per_m2": -1.63, "asymmetry": 0, "Vzz_axis": "along c"}, "Au2": {"isomer_shift_mm_per_s": null, "quadrupole_splitting_mm_per_s": 0.01, "Vzz_1e21_V_per_m2": 0.077, "asymmetry": 0, "Vzz_axis": "along c"}}}, "structure": {"cell": {"a": 4.156, "c": 12.449}, "sites": [["Cs", "1a", 0, 0, 0], ["Rb", "2g", 0, 0, 0.338], ["Au", "1d", 0.5, 0.5, 0.5], ["Au", "2h", 0.5, 0.5, 0.1791]], "relaxed_in": "r²SCAN", "starting_structure": "a calculated one from the Alexandria database"}, "ground_state": {"method": "r²SCAN", "program": "dft", "energy_above_hull_meV_per_atom": 19, "magnetic_order": "none"}, "notes_on_the_results": {"notes": ["The parameters are for atoms at rest. Velocities are for the γ ray of 77.3 keV. The splitting has the sign of eQVzz, for the ground level's tabulated quadrupole moment Q of +547 mb (Stone, IAEA, INDC(NDS)-0833, 2021). A site's number counts its element's sites in the structure's order.", "At Au1 the isomer shift comes out as +8.11 mm/s.", "At Au2 the isomer shift comes out as +8.31 mm/s.", "By Löwdin's projections in the DFT code, Au1's d orbitals hold 9.95 electrons, and dxy + dx²−y² − (dxz + dyz)/2 − dz² is 0.00, with z along the axis of Vzz; Au2's d orbitals hold 9.88 electrons, and dxy + dx²−y² − (dxz + dyz)/2 − dz² is 0.00, with z along the axis of Vzz. These counts move charge from anions to cations, so they compare only between sites with like neighbours, and to about 0.03 electron. A positive imbalance makes Vzz more positive, but uneven p orbitals, which aren't counted, often outweigh it.", "The isomer shift is against a source in Pt, from the density at the nucleus by a straight line that is fitted to the measured shifts of 12 sites. It misses those by nearly a fifth of their range, so the shift isn't given as a value."]}, "run_times": {"this_property": ["r²SCAN single point with electric field gradients (6 atoms, 243 k-points): 17 s on 4 vCPUs (Intel Xeon).", "r²SCAN single point (6 atoms, 243 k-points): 15 s on 4 vCPUs (Intel Xeon).", "Together these used 2.1 vCPU-minutes."]}}